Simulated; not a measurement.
{"formula": "Ta2IrB2", "space_group": "Immm", "property": "optical response and colour of a metal", "method": {"name": "r²SCAN", "program": "dft", "known_error": "In our tests on 21 metals, its reflectance near 633 nm missed the measured one by 4 percentage points in the median, but by 19 to 28 in copper, TiN and AuAl₂, and in an earlier test by 38 in VN."}, "notes": ["The spectrum is that of independent particles, without local fields or spin–orbit coupling. The free electrons' damping isn't calculated, but taken as 0.1 eV. The transitions between bands are smeared by 0.1 eV, and their lifetimes, which would smooth peaks and dips, are left out.", "A reflectance is a flat surface's at normal incidence, and the colour is that of its mirror reflection in daylight. They and ε are means over polarisations. The film is free-standing and has that mean ε, and the sunlight is AM1.5G. The sphere is far smaller than the wavelength, and a value for a range is a mean over photon energy.", "The lowest plasmon is taken as the first energy at which ε₁ rises through zero with an ε₂ under 2, or under 5 if that zero is sharp."], "values": {"unscreened_plasma_energy_of_free_electrons_eV": 4.56, "least_unscreened_plasma_energy_over_polarisations_eV": 3.88, "polarisation_of_plasmon_and_onset": "along a", "lowest_plasmon_eV": null, "interband_onset_eV": null, "reflectance_percent": {"450 nm": 50, "550 nm": 55, "633 nm": 57, "650 nm": 57}, "permittivity_at_633_nm": {"ε1": 0.12, "ε2": 24}, "interband_ε2": {"0.5 eV": 55, "0.75 eV": 51, "1 eV": 40, "1.25 eV": 36, "1.5 eV": 31, "2 eV": 23, "3 eV": 14, "5 eV": 12}, "colour_CIELAB": {"L*": 79, "a*": -1, "b*": 5, "C*": 5}, "sunlight_absorbed_by_an_opaque_piece_percent": 41, "daylight_through_a_10_nm_film_percent": 20, "width_of_hyperbolic_range_eV": 0.0, "absorption_of_a_small_sphere_in_water_um2_per_um3": {"400 to 700 nm": 14, "700 to 1350 nm": 4.3}, "mean_interband_ε2_from_800_to_2500_nm": 42}, "structure": {"cell": {"a": 3.323, "b": 4.784, "c": 7.506}, "sites": [["Ta", "4i", 0, 0, 0.2961], ["Ir", "2b", 0, 0.5, 0.5], ["B", "4g", 0, 0.3101, 0]], "relaxed_in": "r²SCAN", "starting_structure": "a calculated one from the Alexandria database"}, "ground_state": {"method": "r²SCAN", "program": "dft", "energy_above_hull_meV_per_atom": 58, "magnetic_order": "none"}, "notes_on_the_results": {"notes": ["The free electrons' plasma energy is 4.56 eV (5.7 along a, 3.9 along b and 3.9 along c). The plasmon is given for light polarised along a, where the crystal conducts best. That polarisation's ε₁ first rises through zero at 2.96 eV, but with an ε₂ of 12 that is too damped to count as a plasmon. That polarisation has no plasmon up to 24 eV.", "For light polarised along a, the ε₂ of the transitions between bands is already over 1 at 0.3 eV, the lowest energy that is looked at, so no onset is given.", "At 633 nm, by axis, ε is −3.0 + 23i along a, 0.84 + 23i along b and 2.5 + 26i along c. Depending on the polarisation, it reflects 59% along a, 55% along b and 56% along c, a contrast of 3 points by the unrounded values.", "The absorption of a small sphere of it in water has no strong, clear peak between 0.5 and 5 eV, but rises to 36 μm² per μm³ by 5 eV. The sphere's plasmon needs ε₁ near −3.5 and a small ε₂.", "From 5.21 eV to 8 eV, the highest that is looked at, ε₁ is negative for one polarisation and positive for another, and that is the widest of several such stretches. But to count as hyperbolic it has to be larger in size than ε₂ in both, and no such range is 0.05 eV wide. Within that stretch it comes nearest at 7.82 eV, where ε is −1.1 + 6.4i along a, 0.23 + 7.8i along b and 1.3 + 7.4i along c."]}, "run_times": {"this_property": ["r²SCAN single point with independent-particle optics (5 atoms, 1,080 k-points, 61 bands, k·p interpolation between the k-points): 38 s on 4 vCPUs (AMD EPYC)."]}}